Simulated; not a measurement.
{"formula": "La4Ni3C5", "space_group": "C2/m", "property": "plasma frequency and Fermi velocity", "method": {"name": "r²SCAN", "program": "The DFT code and BoltzTraP2 26.3.1", "known_error": "In our tests on 28 metals, its plasma frequencies missed the measured ones by 13% in the median and were mostly too high, most of all in the magnets Fe and FeSn, at 1.7 and 2.6 times the measured."}, "notes": ["BoltzTraP2 interpolated the bands from 2169 irreducible k-points. The sums over the Fermi surface are at 300 K, without spin–orbit coupling. The plasma frequency is Drude's, unscreened. All electrons are taken to have one mean free path λ, which isn't calculated. Correlations that make electrons heavier are left out."], "structure": {"cell": {"a": 11.852, "b": 3.84, "c": 9.492, "beta": 110.73}, "sites": [["La", "4i", 0.1032, 0, 0.4059], ["La", "4i", 0.2588, 0, 0.8368], ["Ni", "2a", 0, 0, 0], ["Ni", "4i", 0.4532, 0, 0.1631], ["C", "2b", 0, 0.5, 0], ["C", "4i", 0.3069, 0, 0.3779], ["C", "4i", 0.3951, 0, 0.3201]], "relaxed_in": "r²SCAN", "starting_structure": "a calculated one from the Alexandria database"}, "values": {"plasma_frequency_eV": 2.04, "rms_fermi_velocity_1e5_m_per_s": 2.36, "resistivity_times_mean_free_path_1e-16_ohm_m2": 29.8, "lowest_plasma_frequency_eV": 1.35, "highest_plasma_frequency_eV": 2.53, "resistivity_times_mean_free_path_along_best_axis_1e-16_ohm_m2": 20.2, "resistivity_times_mean_free_path_along_worst_axis_1e-16_ohm_m2": 60.6}, "ground_state": {"method": "r²SCAN", "program": "dft", "energy_above_hull_meV_per_atom": 0, "magnetic_order": "none"}, "notes_on_the_results": {"notes": ["The plasma frequency is 2.53 eV at 9° from [10−1], 2.06 along b and 1.35 at 5° from [101], with a root mean square of 2.04. On their own k-mesh, these sums have 0.48 states per eV and atom at the Fermi level.", "The resistivity times λ is 20.2 × 10⁻¹⁶ Ω m² at 5° from [10−1], 28.8 along b and 60.6 at 9° from [101], with a harmonic mean of 29.8."]}, "run_times": {"this_property": ["r²SCAN single point with band energies, 8 runs (12 atoms, 240 k-points): from 17 s (bands at 111 k-points) to 41 s (bands at 1,085 k-points) on 16 vCPUs (AMD EPYC), summing to 3.9 min.", "BoltzTraP2, band interpolation and Boltzmann transport, 4 runs (12 atoms, 5 bands): from 3 s (111 irreducible k-points) to 23 s (2,169 irreducible k-points) on 4 vCPUs (AMD EPYC), summing to 35 s.", "Together these used 65 vCPU-minutes."]}}